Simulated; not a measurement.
{"formula": "NiPd3Sb2", "space_group": "Ibam", "property": "relaxed structure and formation energy", "method": {"name": "r²SCAN", "program": "dft", "known_error": "On compounds other than oxides and halides in our tests, it missed measured formation enthalpies by 0.06 eV per atom and volumes by 1.6% on average. Its competing phases and elements may have used any of our builds. Put on one zero, their energies agreed within 0.13 meV per atom in nine of ten, but about one magnetic run in fifty ended in another state."}, "notes": ["A learned potential took the relaxation's first steps, and DFT finished it. No distortion of lower symmetry was looked for, except any that an order of spins or orbitals brings, so the crystal may be unstable against one.", "The values with spin–orbit coupling rest on a further run, with no atom moved. All the others leave it out.", "The hull is built from a list of measured and predicted phases of these elements, in the same method. Most of those were relaxed by a learned potential and then loosely by DFT, which in a few left the potential's cell as it was.", "In our tests the cohesive energies of 22 transition metals missed by 0.4 eV per atom on average, and a compound carries its elements' errors in proportion.", "The states at the Fermi level are averaged over about 0.1 eV.", "A label such as Pd1 counts that element's sites, in the structure's order.", "Our list of phases has no other structure of this formula, so none was compared."], "values": {"formation_energy_eV_per_atom": -0.319, "energy_above_hull_meV_per_atom": 64, "cohesive_energy_eV_per_atom": 3.99, "band_gap_eV": 0.0, "states_at_fermi_level_per_eV_per_atom": 0.66, "unenhanced_sommerfeld_coefficient_mJ_per_K2_per_mol_of_atoms": 1.56, "density_g_per_cm3": 9.98, "volume_Å3_per_atom": 17.23, "magnetic_order": "none", "formation_energy_with_spin_orbit_eV_per_atom": -0.312, "band_gap_with_spin_orbit_eV": 0.0, "states_at_fermi_level_with_spin_orbit_per_eV_per_atom": 0.67, "dimensions_of_bonding": 3, "is_polar": false, "nearest_neighbours_Å": {"Ni–Sb": 2.6, "Pd–Sb": 2.66}, "neighbours": {"Ni": "4 Sb at 2.60 Å, 6 Pd (4 at 2.78 and 2 at 2.89 Å) and 2 Ni at 2.83 Å [cuboctahedron]", "Pd1": "4 Sb at 2.70 Å, 6 Pd (2 at 2.83 and 4 at 2.86 Å) and 2 Ni at 2.89 Å [cuboctahedron]", "Pd2": "5 Sb at 2.66 to 3.07 Å, 2 Ni at 2.78 Å and 2 Pd at 2.86 Å", "Sb": "2 Ni at 2.60 Å and 7 Pd at 2.66 to 3.07 Å"}, "shortest_distances_of_other_pairs_Å": {"Sb–Sb": 3.91}, "lowest_mixture_of_other_formulas": [{"formula": "Pd8Sb3", "space_group": "R-3c", "share_of_atoms": 0.688, "formation_energy_eV_per_atom": -0.45, "structure_is_from": "the Materials Project"}, {"formula": "NiSb", "space_group": "P6_3/mmc", "share_of_atoms": 0.292, "formation_energy_eV_per_atom": -0.255, "structure_is_from": "the Materials Project"}, {"formula": "Ni", "share_of_atoms": 0.021}], "energy_above_that_mixture_meV_per_atom": 64}, "structure": {"cell": {"a": 5.771, "b": 12.677, "c": 5.652}, "sites": [["Ni", "4a", 0, 0, 0.25], ["Pd", "4b", 0.5, 0, 0.25], ["Pd", "8j", 0.2368, 0.1555, 0], ["Sb", "8j", 0.2338, 0.8648, 0]], "relaxed_in": "r²SCAN", "before_relaxation": {"source": "a calculated one from the Alexandria database", "space_group": "Ibam", "cell": {"a": 5.781, "b": 12.849, "c": 5.705}, "sites": [["Ni", "4a", 0, 0, 0.25], ["Pd", "4b", 0.5, 0, 0.25], ["Pd", "8j", 0.2384, 0.1555, 0], ["Sb", "8j", 0.2357, 0.8634, 0]]}}, "notes_on_the_results": {"notes": ["The formation energy is relative to ferromagnetic fcc Ni, fcc Pd (ferromagnetic in r²SCAN, unlike the real metal; the moments lower that metal by about 10 meV per Pd atom) and rhombohedral Sb.", "No lower state came from starting with parallel or opposed spins."]}, "run_times": {"relaxation_and_ground_state": ["The learned potential PET-OMat, first guess at the structure, which DFT may not use (12 atoms): 8 s on 4 vCPUs (AMD EPYC).", "r²SCAN single point, 9 runs (12 atoms): from 16 s (147 k-points, light settings) to 67 s (147 k-points, spin-polarised, light settings) on 4 vCPUs (Intel Xeon), summing to 5.3 min.", "r²SCAN single point, 5 runs: from 11 s (24 atoms, 80 k-points, spin-polarised, light settings) to 68 s (24 atoms, 96 k-points, spin-polarised, light settings) on 16 vCPUs, summing to 2.7 min.", "r²SCAN relaxation (12 atoms, 200 k-points, 5 steps): 16 s on 16 vCPUs (Intel Xeon).", "r²SCAN single point with band energies (12 atoms, 240 k-points, bands at 171 k-points): 20 s on 16 vCPUs (Intel Xeon).", "r²SCAN single point with density of states (12 atoms, 5×5×5 k-mesh, 10×10×10 k-mesh for the density of states): 16 s on 16 vCPUs (Intel Xeon).", "r²SCAN+SOC single point with density of states (12 atoms, 5×5×5 k-mesh, 10×10×10 k-mesh for the density of states): 68 s on 16 vCPUs (Intel Xeon).", "Together these used 97 vCPU-minutes."]}}